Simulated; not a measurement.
{"formula": "CuP2O6", "space_group": "C2/c", "property": "infrared spectrum", "method": {"name": "r²SCAN, from the harmonic vibrations at Γ and the Born charges, with those charges from Berry phases, and with the electronic permittivity in HSE06", "program": "dft", "known_error": "In our tests of r²SCAN on 200 measured infrared and Raman lines of 41 crystals, half of the frequencies were within 1.6% and nine in ten within 7%, soft ones worst, but no intensity was compared with a measurement; none of those tests was on a magnet."}, "notes": ["In our tests HSE06's electronic permittivity was 5% below the measured one in MnO, and 7 to 25% below PBEsol+U's in four oxides.", "By symmetry, the optical modes are 25Ag + 26Bg, seen in Raman spectra alone; and 27Au + 27Bu, seen in infrared spectra alone.", "Only a few kinds of bond are examined in naming a mode's motion, so it may also stretch others.", "The magnetic order has less symmetry than the atoms, and the modes are averaged over its domains, so any splitting that it causes is left out.", "The lines are at their harmonic, transverse frequencies. Stability away from Γ wasn't calculated. Intensities are areas, averaged over directions and for a mole of the formula as it's written. A relative one has the largest as 100, and is null where symmetry forbids the line. Brackets give the direction of the field that is absorbed. Only the main shares of the kinetic energy are given.", "The remaining notes are on the crystal's structure and ground state.", "r²SCAN can choose the wrong magnetic order, or give one to a crystal that really has none."], "caution": "Some of these results are doubtful; see the notes after them.", "values": {"infrared_active_lines": 54, "strongest_line_cm-1": 1021, "its_intensity_km_per_mol": 1266, "total_intensity_km_per_mol": 6886, "highest_polar_longitudinal_frequency_cm-1": 1368, "lines": [{"frequency_cm-1": 58, "symmetry": "Ag", "relative_intensity": null, "raman_active": true, "kinetic_energy": "O 89%", "motion": "bends P₄O₁₂ groups"}, {"frequency_cm-1": 63, "symmetry": "Bg", "relative_intensity": null, "raman_active": true, "kinetic_energy": "O 77%, Cu 18%", "motion": "bends P₄O₁₂ groups"}, {"frequency_cm-1": 84, "symmetry": "Ag", "relative_intensity": null, "raman_active": true, "kinetic_energy": "O 75%, P 19%", "motion": "turns P₄O₁₂ groups"}, {"frequency_cm-1": 86, "symmetry": "Bu (⊥ b)", "relative_intensity": 0, "raman_active": false, "kinetic_energy": "O 58%, Cu 29%", "motion": "bends P₄O₁₂ groups"}, {"frequency_cm-1": 87, "symmetry": "Au (∥ b)", "relative_intensity": 0, "raman_active": false, "kinetic_energy": "O 53%, P 33%", "motion": "shifts P₄O₁₂ groups"}, {"frequency_cm-1": 105, "symmetry": "Bg", "relative_intensity": null, "raman_active": true, "kinetic_energy": "Cu 49%, O 40%"}, {"frequency_cm-1": 109, "symmetry": "Au (∥ b)", "relative_intensity": 0, "raman_active": false, "kinetic_energy": "O 48%, Cu 42%"}, {"frequency_cm-1": 110, "symmetry": "Bu (⊥ b)", "relative_intensity": 0, "raman_active": false, "kinetic_energy": "Cu 66%, O 31%"}, {"frequency_cm-1": 117, "symmetry": "Bg", "relative_intensity": null, "raman_active": true, "kinetic_energy": "O 77%", "motion": "turns P₄O₁₂ groups"}, {"frequency_cm-1": 130, "symmetry": "Bu (⊥ b)", "relative_intensity": 1, "raman_active": false, "kinetic_energy": "Cu 43%, O 34%, P 23%"}, {"frequency_cm-1": 138, "symmetry": "Bg", "relative_intensity": null, "raman_active": true, "kinetic_energy": "O 66%, P 28%", "motion": "turns P₄O₁₂ groups"}, {"frequency_cm-1": 141, "symmetry": "Au (∥ b)", "relative_intensity": 0, "raman_active": false, "kinetic_energy": "Cu 70%, O 25%"}, {"frequency_cm-1": 141, "symmetry": "Bu (⊥ b)", "relative_intensity": 3, "raman_active": false, "kinetic_energy": "Cu 43%, O 40%, P 16%"}, {"frequency_cm-1": 149, "symmetry": "Au (∥ b)", "relative_intensity": 0, "raman_active": false, "kinetic_energy": "O 55%, P 26%, Cu 19%"}, {"frequency_cm-1": 154, "symmetry": "Bg", "relative_intensity": null, "raman_active": true, "kinetic_energy": "O 54%, Cu 33%"}, {"frequency_cm-1": 155, "symmetry": "Ag", "relative_intensity": null, "raman_active": true, "kinetic_energy": "O 72%, P 27%", "motion": "turns P₄O₁₂ groups"}, {"frequency_cm-1": 163, "symmetry": "Bg", "relative_intensity": null, "raman_active": true, "kinetic_energy": "O 64%, Cu 23%", "motion": "bends P₄O₁₂ groups"}, {"frequency_cm-1": 167, "symmetry": "Bu (⊥ b)", "relative_intensity": 0, "raman_active": false, "kinetic_energy": "Cu 48%, O 47%"}, {"frequency_cm-1": 176, "symmetry": "Ag", "relative_intensity": null, "raman_active": true, "kinetic_energy": "Cu 44%, O 42%"}, {"frequency_cm-1": 183, "symmetry": "Au (∥ b)", "relative_intensity": 0, "raman_active": false, "kinetic_energy": "O 75%", "motion": "bends P₄O₁₂ groups"}, {"frequency_cm-1": 196, "symmetry": "Bu (⊥ b)", "relative_intensity": 0, "raman_active": false, "kinetic_energy": "O 79%, Cu 15%", "motion": "bends P₄O₁₂ groups"}, {"frequency_cm-1": 200, "symmetry": "Ag", "relative_intensity": null, "raman_active": true, "kinetic_energy": "O 78%", "motion": "bends P₄O₁₂ groups"}, {"frequency_cm-1": 204, "symmetry": "Bg", "relative_intensity": null, "raman_active": true, "kinetic_energy": "O 75%, P 21%", "motion": "bends P₄O₁₂ groups"}, {"frequency_cm-1": 214, "symmetry": "Ag", "relative_intensity": null, "raman_active": true, "kinetic_energy": "O 81%, P 17%", "motion": "turns P₄O₁₂ groups"}, {"frequency_cm-1": 216, "symmetry": "Bu (⊥ b)", "relative_intensity": 4, "raman_active": false, "kinetic_energy": "Cu 53%, O 41%"}, {"frequency_cm-1": 219, "symmetry": "Au (∥ b)", "relative_intensity": 0, "raman_active": false, "kinetic_energy": "O 59%, Cu 31%", "motion": "bends P₄O₁₂ groups"}, {"frequency_cm-1": 226, "symmetry": "Au (∥ b)", "relative_intensity": 1, "raman_active": false, "kinetic_energy": "O 49%, Cu 46%"}, {"frequency_cm-1": 244, "symmetry": "Bu (⊥ b)", "relative_intensity": 3, "raman_active": false, "kinetic_energy": "O 53%, Cu 44%"}, {"frequency_cm-1": 246, "symmetry": "Bg", "relative_intensity": null, "raman_active": true, "kinetic_energy": "O 67%, Cu 23%", "motion": "bends P₄O₁₂ groups"}, {"frequency_cm-1": 247, "symmetry": "Ag", "relative_intensity": null, "raman_active": true, "kinetic_energy": "O 63%, P 31%", "motion": "bends P₄O₁₂ groups"}, {"frequency_cm-1": 249, "symmetry": "Au (∥ b)", "relative_intensity": 0, "raman_active": false, "kinetic_energy": "O 54%, Cu 44%"}, {"frequency_cm-1": 263, "symmetry": "Au (∥ b)", "relative_intensity": 2, "raman_active": false, "kinetic_energy": "O 74%, Cu 19%", "motion": "bends P₄O₁₂ groups"}, {"frequency_cm-1": 268, "symmetry": "Ag", "relative_intensity": null, "raman_active": true, "kinetic_energy": "O 69%, Cu 16%", "motion": "bends P₄O₁₂ groups"}, {"frequency_cm-1": 272, "symmetry": "Bu (⊥ b)", "relative_intensity": 5, "raman_active": false, "kinetic_energy": "O 69%, Cu 25%", "motion": "bends P₄O₁₂ groups"}, {"frequency_cm-1": 281, "symmetry": "Bg", "relative_intensity": null, "raman_active": true, "kinetic_energy": "O 65%, P 28%", "motion": "bends P₄O₁₂ groups"}, {"frequency_cm-1": 308, "symmetry": "Bu (⊥ b)", "relative_intensity": 2, "raman_active": false, "kinetic_energy": "O 87%", "motion": "bends P₄O₁₂ groups"}, {"frequency_cm-1": 319, "symmetry": "Bg", "relative_intensity": null, "raman_active": true, "kinetic_energy": "O 88%", "motion": "bends P₄O₁₂ groups"}, {"frequency_cm-1": 326, "symmetry": "Au (∥ b)", "relative_intensity": 0, "raman_active": false, "kinetic_energy": "O 85%", "motion": "bends P₄O₁₂ groups"}, {"frequency_cm-1": 333, "symmetry": "Au (∥ b)", "relative_intensity": 0, "raman_active": false, "kinetic_energy": "O 85%", "motion": "bends P₄O₁₂ groups"}, {"frequency_cm-1": 334, "symmetry": "Bu (⊥ b)", "relative_intensity": 2, "raman_active": false, "kinetic_energy": "O 83%", "motion": "bends P₄O₁₂ groups"}, {"frequency_cm-1": 340, "symmetry": "Bu (⊥ b)", "relative_intensity": 0, "raman_active": false, "kinetic_energy": "O 86%", "motion": "bends P₄O₁₂ groups"}, {"frequency_cm-1": 351, "symmetry": "Ag", "relative_intensity": null, "raman_active": true, "kinetic_energy": "O 93%", "motion": "bends P₄O₁₂ groups"}, {"frequency_cm-1": 357, "symmetry": "Ag", "relative_intensity": null, "raman_active": true, "kinetic_energy": "O 84%, P 16%", "motion": "bends P₄O₁₂ groups"}, {"frequency_cm-1": 367, "symmetry": "Au (∥ b)", "relative_intensity": 2, "raman_active": false, "kinetic_energy": "O 89%", "motion": "bends P₄O₁₂ groups"}, {"frequency_cm-1": 368, "symmetry": "Bg", "relative_intensity": null, "raman_active": true, "kinetic_energy": "O 75%, P 18%", "motion": "bends P₄O₁₂ groups"}, {"frequency_cm-1": 379, "symmetry": "Ag", "relative_intensity": null, "raman_active": true, "kinetic_energy": "O 84%, P 16%", "motion": "bends P₄O₁₂ groups"}, {"frequency_cm-1": 380, "symmetry": "Bu (⊥ b)", "relative_intensity": 0, "raman_active": false, "kinetic_energy": "O 78%", "motion": "bends P₄O₁₂ groups"}, {"frequency_cm-1": 398, "symmetry": "Bg", "relative_intensity": null, "raman_active": true, "kinetic_energy": "O 75%, P 24%", "motion": "bends P₄O₁₂ groups"}, {"frequency_cm-1": 400, "symmetry": "Au (∥ b)", "relative_intensity": 5, "raman_active": false, "kinetic_energy": "O 73%", "motion": "bends P₄O₁₂ groups"}, {"frequency_cm-1": 401, "symmetry": "Ag", "relative_intensity": null, "raman_active": true, "kinetic_energy": "O 68%, P 26%", "motion": "bends P₄O₁₂ groups"}, {"frequency_cm-1": 402, "symmetry": "Bg", "relative_intensity": null, "raman_active": true, "kinetic_energy": "O 71%, P 16%", "motion": "bends P₄O₁₂ groups"}, {"frequency_cm-1": 404, "symmetry": "Bu (⊥ b)", "relative_intensity": 2, "raman_active": false, "kinetic_energy": "O 73%, P 19%", "motion": "bends P₄O₁₂ groups"}, {"frequency_cm-1": 413, "symmetry": "Au (∥ b)", "relative_intensity": 5, "raman_active": false, "kinetic_energy": "O 78%", "motion": "bends P₄O₁₂ groups"}, {"frequency_cm-1": 435, "symmetry": "Bg", "relative_intensity": null, "raman_active": true, "kinetic_energy": "O 93%", "motion": "bends P₄O₁₂ groups"}, {"frequency_cm-1": 437, "symmetry": "Ag", "relative_intensity": null, "raman_active": true, "kinetic_energy": "O 65%, P 35%", "motion": "bends P₄O₁₂ groups"}, {"frequency_cm-1": 443, "symmetry": "Bg", "relative_intensity": null, "raman_active": true, "kinetic_energy": "O 61%, P 39%", "motion": "bends P₄O₁₂ groups"}, {"frequency_cm-1": 453, "symmetry": "Ag", "relative_intensity": null, "raman_active": true, "kinetic_energy": "O 90%", "motion": "bends P₄O₁₂ groups"}, {"frequency_cm-1": 458, "symmetry": "Bu (⊥ b)", "relative_intensity": 8, "raman_active": false, "kinetic_energy": "O 55%, P 34%", "motion": "bends P₄O₁₂ groups"}, {"frequency_cm-1": 463, "symmetry": "Au (∥ b)", "relative_intensity": 2, "raman_active": false, "kinetic_energy": "O 52%, P 38%", "motion": "bends P₄O₁₂ groups"}, {"frequency_cm-1": 482, "symmetry": "Bu (⊥ b)", "relative_intensity": 8, "raman_active": false, "kinetic_energy": "O 67%, P 31%", "motion": "bends P₄O₁₂ groups"}, {"frequency_cm-1": 491, "symmetry": "Au (∥ b)", "relative_intensity": 23, "raman_active": false, "kinetic_energy": "O 63%, P 33%", "motion": "bends P₄O₁₂ groups"}, {"frequency_cm-1": 505, "symmetry": "Au (∥ b)", "relative_intensity": 7, "raman_active": false, "kinetic_energy": "O 85%", "motion": "bends P₄O₁₂ groups"}, {"frequency_cm-1": 513, "symmetry": "Bu (⊥ b)", "relative_intensity": 0, "raman_active": false, "kinetic_energy": "O 75%, P 24%", "motion": "bends P₄O₁₂ groups"}, {"frequency_cm-1": 518, "symmetry": "Ag", "relative_intensity": null, "raman_active": true, "kinetic_energy": "O 71%, P 27%", "motion": "bends P₄O₁₂ groups"}, {"frequency_cm-1": 531, "symmetry": "Bg", "relative_intensity": null, "raman_active": true, "kinetic_energy": "O 74%, P 25%", "motion": "bends P₄O₁₂ groups"}, {"frequency_cm-1": 538, "symmetry": "Ag", "relative_intensity": null, "raman_active": true, "kinetic_energy": "O 77%, P 23%", "motion": "bends P₄O₁₂ groups"}, {"frequency_cm-1": 541, "symmetry": "Bg", "relative_intensity": null, "raman_active": true, "kinetic_energy": "O 79%, P 21%", "motion": "bends P₄O₁₂ groups"}, {"frequency_cm-1": 543, "symmetry": "Bu (⊥ b)", "relative_intensity": 24, "raman_active": false, "kinetic_energy": "O 74%, P 20%", "motion": "bends P₄O₁₂ groups"}, {"frequency_cm-1": 566, "symmetry": "Au (∥ b)", "relative_intensity": 2, "raman_active": false, "kinetic_energy": "O 70%, P 24%", "motion": "bends P₄O₁₂ groups"}, {"frequency_cm-1": 583, "symmetry": "Au (∥ b)", "relative_intensity": 0, "raman_active": false, "kinetic_energy": "O 65%, P 35%", "motion": "bends P₄O₁₂ groups"}, {"frequency_cm-1": 591, "symmetry": "Bu (⊥ b)", "relative_intensity": 0, "raman_active": false, "kinetic_energy": "O 65%, P 31%", "motion": "bends P₄O₁₂ groups"}, {"frequency_cm-1": 600, "symmetry": "Bg", "relative_intensity": null, "raman_active": true, "kinetic_energy": "O 84%, P 15%", "motion": "bends P₄O₁₂ groups"}, {"frequency_cm-1": 621, "symmetry": "Ag", "relative_intensity": null, "raman_active": true, "kinetic_energy": "O 80%, P 16%", "motion": "bends P₄O₁₂ groups"}, {"frequency_cm-1": 655, "symmetry": "Bg", "relative_intensity": null, "raman_active": true, "kinetic_energy": "P 50%, O 49%", "motion": "stretches P–O symmetrically"}, {"frequency_cm-1": 677, "symmetry": "Ag", "relative_intensity": null, "raman_active": true, "kinetic_energy": "O 51%, P 49%", "motion": "stretches P–O symmetrically"}, {"frequency_cm-1": 707, "symmetry": "Au (∥ b)", "relative_intensity": 0, "raman_active": false, "kinetic_energy": "P 64%, O 35%", "motion": "stretches P–O"}, {"frequency_cm-1": 716, "symmetry": "Bu (⊥ b)", "relative_intensity": 11, "raman_active": false, "kinetic_energy": "P 52%, O 47%", "motion": "stretches P–O"}, {"frequency_cm-1": 719, "symmetry": "Bu (⊥ b)", "relative_intensity": 3, "raman_active": false, "kinetic_energy": "P 62%, O 37%", "motion": "stretches P–O"}, {"frequency_cm-1": 734, "symmetry": "Au (∥ b)", "relative_intensity": 3, "raman_active": false, "kinetic_energy": "O 52%, P 48%", "motion": "stretches P–O"}, {"frequency_cm-1": 772, "symmetry": "Ag", "relative_intensity": null, "raman_active": true, "kinetic_energy": "P 73%, O 27%", "motion": "stretches P–O"}, {"frequency_cm-1": 798, "symmetry": "Bg", "relative_intensity": null, "raman_active": true, "kinetic_energy": "P 74%, O 26%", "motion": "stretches P–O"}, {"frequency_cm-1": 912, "symmetry": "Ag", "relative_intensity": null, "raman_active": true, "kinetic_energy": "O 87%", "motion": "stretches P–O antisymmetrically"}, {"frequency_cm-1": 912, "symmetry": "Bg", "relative_intensity": null, "raman_active": true, "kinetic_energy": "O 87%", "motion": "stretches P–O antisymmetrically"}, {"frequency_cm-1": 989, "symmetry": "Bu (⊥ b)", "relative_intensity": 75, "raman_active": false, "kinetic_energy": "O 79%, P 20%", "motion": "stretches P–O"}, {"frequency_cm-1": 1001, "symmetry": "Au (∥ b)", "relative_intensity": 10, "raman_active": false, "kinetic_energy": "O 77%, P 22%", "motion": "stretches P–O"}, {"frequency_cm-1": 1014, "symmetry": "Bu (⊥ b)", "relative_intensity": 33, "raman_active": false, "kinetic_energy": "O 77%, P 23%", "motion": "stretches P–O"}, {"frequency_cm-1": 1021, "symmetry": "Au (∥ b)", "relative_intensity": 100, "raman_active": false, "kinetic_energy": "O 78%, P 22%", "motion": "stretches P–O"}, {"frequency_cm-1": 1052, "symmetry": "Bg", "relative_intensity": null, "raman_active": true, "kinetic_energy": "O 68%, P 32%", "motion": "stretches P–O"}, {"frequency_cm-1": 1067, "symmetry": "Ag", "relative_intensity": null, "raman_active": true, "kinetic_energy": "O 93%", "motion": "stretches P–O"}, {"frequency_cm-1": 1071, "symmetry": "Bg", "relative_intensity": null, "raman_active": true, "kinetic_energy": "O 96%", "motion": "stretches P–O"}, {"frequency_cm-1": 1082, "symmetry": "Ag", "relative_intensity": null, "raman_active": true, "kinetic_energy": "O 73%, P 27%", "motion": "stretches P–O"}, {"frequency_cm-1": 1093, "symmetry": "Bu (⊥ b)", "relative_intensity": 28, "raman_active": false, "kinetic_energy": "O 79%, P 21%", "motion": "stretches P–O"}, {"frequency_cm-1": 1113, "symmetry": "Au (∥ b)", "relative_intensity": 0, "raman_active": false, "kinetic_energy": "O 77%, P 23%", "motion": "stretches P–O"}, {"frequency_cm-1": 1118, "symmetry": "Bu (⊥ b)", "relative_intensity": 10, "raman_active": false, "kinetic_energy": "O 76%, P 24%", "motion": "stretches P–O"}, {"frequency_cm-1": 1122, "symmetry": "Au (∥ b)", "relative_intensity": 3, "raman_active": false, "kinetic_energy": "O 79%, P 20%", "motion": "stretches P–O"}, {"frequency_cm-1": 1138, "symmetry": "Bg", "relative_intensity": null, "raman_active": true, "kinetic_energy": "O 68%, P 32%", "motion": "stretches P–O"}, {"frequency_cm-1": 1161, "symmetry": "Ag", "relative_intensity": null, "raman_active": true, "kinetic_energy": "O 65%, P 35%", "motion": "stretches P–O"}, {"frequency_cm-1": 1249, "symmetry": "Bg", "relative_intensity": null, "raman_active": true, "kinetic_energy": "O 60%, P 40%", "motion": "stretches P–O antisymmetrically"}, {"frequency_cm-1": 1251, "symmetry": "Bu (⊥ b)", "relative_intensity": 22, "raman_active": false, "kinetic_energy": "O 62%, P 38%", "motion": "stretches P–O antisymmetrically"}, {"frequency_cm-1": 1255, "symmetry": "Ag", "relative_intensity": null, "raman_active": true, "kinetic_energy": "O 62%, P 38%", "motion": "stretches P–O"}, {"frequency_cm-1": 1268, "symmetry": "Bu (⊥ b)", "relative_intensity": 86, "raman_active": false, "kinetic_energy": "O 60%, P 40%", "motion": "stretches P–O antisymmetrically"}, {"frequency_cm-1": 1269, "symmetry": "Au (∥ b)", "relative_intensity": 18, "raman_active": false, "kinetic_energy": "O 61%, P 39%", "motion": "stretches P–O antisymmetrically"}, {"frequency_cm-1": 1273, "symmetry": "Ag", "relative_intensity": null, "raman_active": true, "kinetic_energy": "O 61%, P 39%", "motion": "stretches P–O"}, {"frequency_cm-1": 1317, "symmetry": "Au (∥ b)", "relative_intensity": 21, "raman_active": false, "kinetic_energy": "O 60%, P 40%", "motion": "stretches P–O antisymmetrically"}, {"frequency_cm-1": 1325, "symmetry": "Bg", "relative_intensity": null, "raman_active": true, "kinetic_energy": "O 60%, P 40%", "motion": "stretches P–O antisymmetrically"}]}, "structure": {"cell": {"a": 12.777, "b": 8.054, "c": 9.526, "beta": 118.61}, "sites": [["Cu", "4c", 0.25, 0.25, 0], ["Cu", "4e", 0, 0.5544, 0.25], ["P", "8f", 0.0113, 0.2432, 0.4769], ["P", "8f", 0.1865, 0.0052, 0.1959], ["O", "8f", 0.0364, 0.2674, 0.9078], ["O", "8f", 0.0451, 0.3882, 0.4127], ["O", "8f", 0.0823, 0.1329, 0.1685], ["O", "8f", 0.125, 0.1245, 0.5528], ["O", "8f", 0.2196, 0.4078, 0.8284], ["O", "8f", 0.2263, 0.0705, 0.8542]], "relaxed_in": "r²SCAN", "starting_structure": "a measured one from the Crystallography Open Database"}, "ground_state": {"method": "r²SCAN", "program": "dft", "energy_above_hull_meV_per_atom": 0, "magnetic_order": "antiferromagnetic", "kind_of_order_is_decided_in_this_method": false}, "notes_on_the_results": {"notes": ["The second strongest line, at 1268 cm⁻¹, is 86% as strong as the strongest, so a small error could make them change places.", "The Born charges, as means over directions and each element's atoms, are 2.25 for Cu, 3.81 for P and −1.64 for O. A line's dipole needn't follow from the mean Born charges, since their principal values run from 1.67 to 2.75 for Cu and from −3.41 to −0.85 for O.", "The remaining notes are on the crystal's structure and ground state.", "The magnetic order is undecided, since the lowest states are too close to rank with confidence.", "The gap depends on the order: in r²SCAN and on the same k-points, another state, with a net moment of 0.5 μB per formula unit, has a gap that is 0.06 eV narrower.", "Without a U, the gap in r²SCAN of a compound with moments on an open d shell can be several times too narrow."]}, "run_times": {"this_property": ["r²SCAN finite-difference Γ-point phonons with their ground state (36 atoms, 45 k-points, spin-polarised): 4.5 h on 16 vCPUs (AMD EPYC).", "r²SCAN single point with Berry-phase polarisation, 109 runs (36 atoms, 4×4×4 k-mesh, spin-polarised): 3.2 to 6.2 min each on 16 vCPUs, summing to 7.2 h.", "HSE06 single point (36 atoms, 15 k-points, spin-polarised): 2.5 min on 16 vCPUs (AMD EPYC).", "HSE06 DFPT permittivity and Born charges with their ground state (36 atoms, 15 k-points, spin-polarised): 41 min on 32 vCPUs (AMD EPYC).", "Together these used 210 vCPU-hours."]}}